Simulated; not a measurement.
{"material": "Cu(001) on HfGeO₄(001) (scheelite structure)", "family": "metal films on oxides and halides", "design": {"metal": "Cu(001)", "substrate": "HfGeO4(001)"}, "interface": "Cu(001) on HfGeO₄(001) (scheelite structure)", "metal_structure": "fcc", "model": "A clean film on a clean face, at 0 K. It is strained to a common cell with at least six of its atoms to a layer, and never to a smaller one or a multiple of that, even where the two lattices match, so it usually meets the face at many different sites. The work of adhesion is the work to part them, or twice the metal's surface energy if that is less. The contact angle follows from it by the Young–Dupré equation.", "method": "r²SCAN+rVV10 with PAW at 450 eV, in the DFT code. The learned potential PET-MAD searched for the face's reconstruction and the film's placing, and DFT relaxed the lowest that it found, with the ceramic's lower half held and the film's outer layers rigid. There is no dipole correction. Each material's crystal and surface energy, and an insulator's band edges, were calculated once beforehand, and aren't among this design's timed runs.", "check_against_measurements": {"summary": "The work of adhesion was compared with published wetting, mostly read at second hand (Harding 1970, Ogino 1973, Li 1992, Gladkikh 2015, and others). Nearly all is of liquid drops, whose works were divided by 0.78, the median ratio of the liquids' measured tensions to the calculated surface energies. On 46 pairs, changes were 0.73 J/m² off, against 0.84 for predicting none, but changes of substrate alone were no better than predicting none, and Fe, Co and Ni on silica came out about 1 J/m² too low. So the least change is supported only for a change of metal. A single contact angle, fitted to all pairs, does better, at 0.60. Pairs that reacted in the laboratory were left out, though some are allowed here, such as Ti on MgO. The angle was not scored, and the height and the barrier are unchecked. Three pairs that were found later, on Y₂O₃ and BaTiO₃, were missed by 0.4 to 0.6 J/m², and leave those figures nearly as they are. Only 16 of the listed crystals were compared, so the rest are unchecked, as are films of Sb, Bi and compounds.", "properties": {"work of adhesion": {"bar": "missed, with an error in a change of 0.73 J/m² where at most 0.45 was allowed, and 73% of signs right where 80% were needed", "least_change_taken_as_resolved": "0.8 J/m²"}}, "failed": {"a work of adhesion's change between two substrates": "an error in a change of 0.68 J/m², against a bar of 0.45 and 0.60 for predicting no change"}}, "caution": "Some of these results are doubtful; see the notes after them.", "work_of_adhesion_J_per_m2": 1.08, "work_to_part_J_per_m2": 1.08, "work_to_part_before_sides_relax_J_per_m2": 2.0, "work_to_part_by_PET_MAD_J_per_m2": 0.89, "given_back_as_sides_relax_J_per_m2": {"film": 0.05, "ceramic": 0.87}, "contact_angle_degrees": 118, "metal_surface_energy_J_per_m2": 2.02, "ceramic_surface_energy_mean_of_both_faces_J_per_m2": 1.44, "first_layer_above_highest_ceramic_atom_angstrom": 1.5, "first_layer_to_nearest_ceramic_atom": {"Cu–O": {"least_angstrom": 1.93, "mean_angstrom": 2.38, "film_atoms": 15, "film_atoms_near_the_least": 9, "near_means_within_angstrom": 0.35}, "Cu–Hf": {"least_angstrom": 3.12, "mean_angstrom": 3.55, "film_atoms": 15, "film_atoms_near_the_least": 7, "near_means_within_angstrom": 0.35}, "Cu–Ge": {"least_angstrom": 2.37, "mean_angstrom": 3.37, "film_atoms": 15, "film_atoms_near_the_least": 1, "near_means_within_angstrom": 0.35}}, "in_the_top_angstrom_of_a_cell_of_the_bare_face": "2 O, 1 Ge and 1 Hf", "area_angstrom2": 93.9, "film_principal_strains": [0.06, -0.0683], "angle_as_laid_between_film_shortest_in_plane_bond_and_face_shortest_repeat_degrees": 14.0, "k_mesh": [3, 3, 1], "electron_barrier_with_HSE06_edges_eV": 1.72, "ceramic_HSE06_gap_on_its_mesh_eV": 6.27, "barrier_range_over_the_middle_atoms_eV": 0.39, "barrier_definition": "The bulk's HSE06 conduction edge, lined up on the electrostatic potential at the slab's middle atoms, less the slab's r²SCAN+rVV10 Fermi level. The range is the span of those atoms' line-ups. That span is between single sites of a thin, relaxed slab, and isn't the mean's error. In 173 test designs the innermost atoms alone moved the mean by at most about 0.25 eV.", "bulk_HSE06_and_r2SCAN_edges_seconds_on_16_CPUs": 67, "crystals": ["HfGeO₄ is indexed in I41/a, with a = 4.846 Å, c = 10.479 Å, as DFT relaxed it. It started from the Crystallography Open Database's entry 1001684, which PET-MAD relaxed first."], "structure_relaxed_by_PET_MAD": {"cell_angstrom": [[-9.691, 0.0, 0.0], [-4.846, -9.691, 0.0], [0.0, 0.0, 28.155]], "elements": ["O", "O", "O", "O", "O", "O", "O", "O", "Hf", "Hf", "Hf", "Hf", "Ge", "Ge", "Ge", "Ge", "O", "O", "O", "O", "O", "O", "O", "O", "O", "O", "O", "O", "O", "O", "O", "O", "Ge", "Ge", "Ge", "Ge", "Hf", "Hf", "Hf", "Hf", "O", "O", "O", "O", "O", "O", "O", "O", "O", "O", "O", "O", "O", "O", "O", "O", "Hf", "Hf", "Hf", "Hf", "Ge", "Ge", "Ge", "Ge", "O", "O", "O", "O", "O", "O", "O", "O", "O", "O", "O", "O", "O", "O", "O", "O", "Hf", "Hf", "Hf", "Hf", "Ge", "Ge", "Ge", "Ge", "O", "O", "O", "O", "O", "O", "O", "O", "Cu", "Cu", "Cu", "Cu", "Cu", "Cu", "Cu", "Cu", "Cu", "Cu", "Cu", "Cu", "Cu", "Cu", "Cu", "Cu", "Cu", "Cu", "Cu", "Cu", "Cu", "Cu", "Cu", "Cu", "Cu", "Cu", "Cu", "Cu", "Cu", "Cu", "Cu", "Cu", "Cu", "Cu", "Cu", "Cu", "Cu", "Cu", "Cu", "Cu", "Cu", "Cu", "Cu", "Cu", "Cu", "Cu", "Cu", "Cu", "Cu", "Cu", "Cu", "Cu", "Cu", "Cu", "Cu", "Cu", "Cu", "Cu", "Cu", "Cu"], "positions_angstrom": [[-8.645, -3.663, 5.5], [-3.8, -3.663, 5.5], [-8.645, -8.508, 5.5], [-13.491, -8.508, 5.5], [-5.892, -1.184, 5.5], [-1.046, -1.184, 5.5], [-5.892, -6.03, 5.5], [-10.738, -6.03, 5.5], [-7.268, -0.0, 6.467], [-2.423, -0.0, 6.467], [-7.268, -4.846, 6.467], [-12.114, -4.846, 6.467], [-9.691, -2.423, 6.219], [-4.846, -2.423, 6.219], [-9.691, -7.269, 6.219], [-4.846, -7.269, 6.219], [-8.451, -1.542, 7.172], [-3.606, -1.542, 7.172], [-8.451, -6.388, 7.172], [-3.606, -6.388, 7.172], [-6.086, -3.304, 7.172], [-10.932, -3.304, 7.172], [-6.086, -8.15, 7.172], [-10.932, -8.15, 7.172], [-6.171, -0.84, 8.188], [-1.326, -0.84, 8.188], [-6.171, -5.685, 8.188], [-11.017, -5.685, 8.188], [-8.366, -4.007, 8.188], [-3.52, -4.007, 8.188], [-8.366, -8.852, 8.188], [-13.212, -8.852, 8.188], [-9.691, -4.846, 9.004], [-4.846, -4.846, 9.004], [-4.846, -0.0, 9.004], [-0.0, -0.0, 9.004], [-7.269, -2.423, 9.004], [-2.423, -2.423, 9.004], [-7.269, -7.269, 9.004], [-12.114, -7.269, 9.004], [-5.682, -3.546, 9.866], [-10.527, -3.546, 9.866], [-5.682, -8.392, 9.866], [-10.527, -8.392, 9.866], [-8.855, -1.3, 9.866], [-4.01, -1.3, 9.866], [-8.855, -6.145, 9.866], [-4.01, -6.145, 9.866], [-8.136, -3.532, 10.786], [-3.254, -3.556, 10.797], [-8.091, -8.362, 10.82], [-12.947, -8.356, 10.882], [-6.44, -1.313, 10.789], [-1.556, -1.311, 10.795], [-6.427, -6.158, 10.801], [-11.282, -6.179, 10.858], [-9.691, -2.425, 11.626], [-4.842, -2.424, 11.565], [-9.708, -7.296, 11.647], [-4.84, -7.22, 11.617], [-7.308, -4.852, 11.584], [-2.445, -4.863, 11.66], [-2.36, 0.024, 11.598], [-7.235, 0.005, 11.649], [-6.045, -3.95, 12.434], [-10.812, -4.041, 12.521], [-5.896, -8.829, 12.494], [-10.732, -8.896, 12.486], [-8.542, -0.834, 12.523], [-3.637, -0.893, 12.424], [-8.564, -5.721, 12.499], [-3.736, -5.701, 12.553], [-8.569, -3.294, 13.471], [-3.674, -3.28, 13.41], [-8.479, -8.174, 13.487], [-13.229, -8.132, 13.856], [-5.981, -1.583, 13.414], [-1.113, -1.568, 13.486], [-5.97, -6.418, 13.483], [-10.77, -6.543, 13.678], [-9.679, -4.932, 14.182], [-4.96, -4.72, 14.119], [-4.691, -0.147, 14.102], [-9.65, 0.072, 14.198], [-7.325, -2.352, 14.299], [-2.348, -2.519, 14.312], [-7.24, -7.276, 14.358], [-11.875, -7.451, 14.941], [-8.301, -1.157, 15.181], [-3.358, -1.339, 15.201], [-8.158, -6.006, 15.2], [-4.066, -5.095, 15.764], [-6.335, -3.487, 15.222], [-11.082, -3.747, 15.175], [-6.311, -8.524, 15.22], [-10.84, -8.99, 15.309], [-20.438, -12.453, 17.167], [-18.247, -11.44, 17.188], [-15.914, -11.004, 17.378], [-13.622, -10.516, 17.167], [-21.023, -9.8, 17.17], [-22.097, -15.588, 17.213], [-19.777, -15.133, 17.283], [-17.603, -14.115, 17.286], [-15.311, -13.54, 17.168], [-22.714, -13.061, 17.362], [-18.85, -8.924, 17.353], [-21.382, -18.183, 17.228], [-19.079, -17.671, 17.276], [-16.942, -16.714, 17.255], [-24.385, -16.085, 17.3], [-21.861, -11.394, 19.003], [-19.649, -10.695, 19.026], [-17.391, -9.995, 19.068], [-15.083, -9.448, 19.058], [-12.805, -8.866, 19.002], [-23.536, -14.568, 19.06], [-21.219, -14.049, 19.027], [-19.028, -13.212, 19.044], [-16.766, -12.605, 19.03], [-14.462, -12.016, 19.057], [-25.167, -17.732, 19.065], [-22.87, -17.124, 19.054], [-20.605, -16.574, 19.029], [-18.341, -15.92, 19.102], [-16.128, -15.133, 19.036], [-20.449, -12.316, 20.874], [-18.187, -11.67, 20.874], [-15.926, -11.024, 20.874], [-13.665, -10.378, 20.874], [-21.095, -9.732, 20.874], [-22.064, -15.547, 20.874], [-19.802, -14.901, 20.874], [-17.541, -14.255, 20.874], [-15.28, -13.608, 20.874], [-22.71, -12.962, 20.874], [-18.833, -9.086, 20.874], [-21.418, -18.131, 20.874], [-19.156, -17.485, 20.874], [-16.895, -16.839, 20.874], [-24.325, -16.193, 20.874], [-21.902, -11.347, 22.655], [-19.641, -10.701, 22.655], [-17.38, -10.055, 22.655], [-15.118, -9.409, 22.655], [-12.857, -8.763, 22.655], [-23.518, -14.578, 22.655], [-21.256, -13.932, 22.655], [-18.995, -13.285, 22.655], [-16.734, -12.639, 22.655], [-14.472, -11.993, 22.655], [-25.133, -17.808, 22.655], [-22.872, -17.162, 22.655], [-20.61, -16.516, 22.655], [-18.349, -15.87, 22.655], [-16.088, -15.224, 22.655]]}, "structure_relaxed_by_DFT": {"cell_angstrom": [[-9.691, 0.0, 0.0], [-4.846, -9.691, 0.0], [0.0, 0.0, 28.155]], "elements": ["O", "O", "O", "O", "O", "O", "O", "O", "Hf", "Hf", "Hf", "Hf", "Ge", "Ge", "Ge", "Ge", "O", "O", "O", "O", "O", "O", "O", "O", "O", "O", "O", "O", "O", "O", "O", "O", "Ge", "Ge", "Ge", "Ge", "Hf", "Hf", "Hf", "Hf", "O", "O", "O", "O", "O", "O", "O", "O", "O", "O", "O", "O", "O", "O", "O", "O", "Hf", "Hf", "Hf", "Hf", "Ge", "Ge", "Ge", "Ge", "O", "O", "O", "O", "O", "O", "O", "O", "O", "O", "O", "O", "O", "O", "O", "O", "Hf", "Hf", "Hf", "Hf", "Ge", "Ge", "Ge", "Ge", "O", "O", "O", "O", "O", "O", "O", "O", "Cu", "Cu", "Cu", "Cu", "Cu", "Cu", "Cu", "Cu", "Cu", "Cu", "Cu", "Cu", "Cu", "Cu", "Cu", "Cu", "Cu", "Cu", "Cu", "Cu", "Cu", "Cu", "Cu", "Cu", "Cu", "Cu", "Cu", "Cu", "Cu", "Cu", "Cu", "Cu", "Cu", "Cu", "Cu", "Cu", "Cu", "Cu", "Cu", "Cu", "Cu", "Cu", "Cu", "Cu", "Cu", "Cu", "Cu", "Cu", "Cu", "Cu", "Cu", "Cu", "Cu", "Cu", "Cu", "Cu", "Cu", "Cu", "Cu", "Cu"], "positions_angstrom": [[-8.645, -3.663, 5.5], [-3.8, -3.663, 5.5], [-8.645, -8.508, 5.5], [-13.491, -8.508, 5.5], [-5.892, -1.184, 5.5], [-1.046, -1.184, 5.5], [-5.892, -6.03, 5.5], [-10.738, -6.03, 5.5], [-7.268, -0.0, 6.467], [-2.423, -0.0, 6.467], [-7.268, -4.846, 6.467], [-12.114, -4.846, 6.467], [-9.691, -2.423, 6.219], [-4.846, -2.423, 6.219], [-9.691, -7.269, 6.219], [-4.846, -7.269, 6.219], [-8.451, -1.542, 7.172], [-3.606, -1.542, 7.172], [-8.451, -6.388, 7.172], [-3.606, -6.388, 7.172], [-6.086, -3.304, 7.172], [-10.932, -3.304, 7.172], [-6.086, -8.15, 7.172], [-10.932, -8.15, 7.172], [-6.171, -0.84, 8.188], [-1.326, -0.84, 8.188], [-6.171, -5.685, 8.188], [-11.017, -5.685, 8.188], [-8.366, -4.007, 8.188], [-3.52, -4.007, 8.188], [-8.366, -8.852, 8.188], [-13.212, -8.852, 8.188], [-9.691, -4.846, 9.004], [-4.846, -4.846, 9.004], [-4.846, -0.0, 9.004], [-0.0, -0.0, 9.004], [-7.269, -2.423, 9.004], [-2.423, -2.423, 9.004], [-7.269, -7.269, 9.004], [-12.114, -7.269, 9.004], [-5.682, -3.546, 9.866], [-10.527, -3.546, 9.866], [-5.682, -8.392, 9.866], [-10.527, -8.392, 9.866], [-8.855, -1.3, 9.866], [-4.01, -1.3, 9.866], [-8.855, -6.145, 9.866], [-4.01, -6.145, 9.866], [-8.141, -3.547, 10.766], [-3.259, -3.556, 10.769], [-8.102, -8.372, 10.793], [-12.947, -8.378, 10.836], [-6.442, -1.307, 10.765], [-1.566, -1.311, 10.781], [-6.42, -6.165, 10.792], [-11.286, -6.168, 10.83], [-9.695, -2.433, 11.655], [-4.849, -2.42, 11.593], [-9.719, -7.292, 11.676], [-4.814, -7.251, 11.682], [-7.315, -4.867, 11.59], [-2.446, -4.855, 11.66], [-2.383, 0.018, 11.606], [-7.251, -0.005, 11.66], [-6.061, -3.941, 12.408], [-10.817, -4.034, 12.501], [-5.934, -8.84, 12.485], [-10.749, -8.895, 12.458], [-8.555, -0.855, 12.5], [-3.668, -0.876, 12.423], [-8.575, -5.72, 12.491], [-3.738, -5.684, 12.529], [-8.581, -3.311, 13.451], [-3.689, -3.284, 13.357], [-8.521, -8.169, 13.45], [-13.335, -8.127, 13.66], [-5.984, -1.573, 13.379], [-1.127, -1.56, 13.453], [-5.98, -6.405, 13.439], [-10.792, -6.514, 13.633], [-9.696, -4.933, 14.24], [-4.983, -4.707, 14.122], [-4.727, -0.124, 14.145], [-9.683, 0.056, 14.241], [-7.327, -2.358, 14.27], [-2.373, -2.512, 14.28], [-7.258, -7.272, 14.303], [-11.993, -7.416, 14.856], [-8.292, -1.159, 15.126], [-3.384, -1.348, 15.149], [-8.134, -6.004, 15.152], [-4.036, -5.073, 15.71], [-6.322, -3.482, 15.176], [-11.129, -3.742, 15.126], [-6.352, -8.514, 15.157], [-11.002, -8.972, 15.17], [-20.451, -12.375, 17.173], [-18.235, -11.445, 17.165], [-15.9, -11.032, 17.313], [-13.64, -10.451, 17.115], [-21.036, -9.718, 17.103], [-22.096, -15.531, 17.178], [-19.756, -15.144, 17.231], [-17.592, -14.09, 17.233], [-15.278, -13.61, 17.12], [-22.722, -13.018, 17.316], [-18.834, -8.945, 17.331], [-21.379, -18.207, 17.187], [-19.079, -17.662, 17.209], [-16.949, -16.689, 17.186], [-24.374, -16.113, 17.23], [-21.884, -11.343, 18.944], [-19.663, -10.675, 18.956], [-17.378, -10.018, 19.018], [-15.082, -9.445, 18.991], [-12.812, -8.819, 18.954], [-23.532, -14.569, 18.996], [-21.223, -14.018, 18.965], [-19.015, -13.228, 18.981], [-16.754, -12.616, 18.968], [-14.464, -12.009, 19.003], [-25.162, -17.722, 18.995], [-22.864, -17.12, 18.988], [-20.602, -16.568, 18.957], [-18.342, -15.907, 19.041], [-16.122, -15.149, 18.976], [-20.448, -12.311, 20.792], [-18.186, -11.665, 20.792], [-15.925, -11.019, 20.792], [-13.664, -10.373, 20.792], [-21.094, -9.727, 20.792], [-22.063, -15.542, 20.792], [-19.801, -14.896, 20.792], [-17.54, -14.25, 20.792], [-15.279, -13.604, 20.792], [-22.709, -12.958, 20.792], [-18.832, -9.081, 20.792], [-21.417, -18.126, 20.792], [-19.155, -17.48, 20.792], [-16.894, -16.834, 20.792], [-24.324, -16.188, 20.792], [-21.901, -11.342, 22.572], [-19.64, -10.696, 22.572], [-17.379, -10.05, 22.572], [-15.117, -9.404, 22.572], [-12.856, -8.758, 22.572], [-23.516, -14.573, 22.572], [-21.255, -13.927, 22.572], [-18.994, -13.28, 22.572], [-16.733, -12.634, 22.572], [-14.471, -11.988, 22.572], [-25.132, -17.803, 22.572], [-22.87, -17.157, 22.572], [-20.609, -16.511, 22.572], [-18.348, -15.865, 22.572], [-16.086, -15.219, 22.572]]}, "notes_on_the_results": {"warnings": ["The ceramic's top, from which the height is taken, is at its highest O, and 0.56 Å above the bare face's. Of the atoms in its outer 1 Å, 1 of 8 O has risen by 0.56 Å, 1 of 4 Ge has risen by 0.42 Å and 3 of 4 Ge have sunk by 0.13 to 0.16 Å. The rest have kept their heights within 0.1 Å."]}, "run_times": ["search of a film's placings with PET-MAD (156 atoms): 139 s on 16 vCPUs (Intel Xeon).", "r²SCAN+rVV10 relaxation of a slab, 5 runs (60 to 156 atoms): 80 to 1,177 s each on 16 vCPUs (AMD EPYC, Intel Xeon).", "r²SCAN+rVV10 levels of a slab (156 atoms): 283 s on 16 vCPUs (AMD EPYC)."]}